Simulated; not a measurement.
{"formula": "YAgAl2", "space_group": "R-3m", "property": "orbital make-up of the electronic states", "method": {"name": "r²SCAN, with Löwdin's projections of the states", "program": "our DFT code", "known_error": "In our tests on 61 crystals, our DFT code and VASP agreed within 0.05 eV on a centre and 1 point on a share nine times in ten, but another choice of orbitals often changes a share by 10 to 60% of itself, and typically moves a centre by 0.1 eV, or by 0.3 for an early metal's d and 0.7 for a metal's p."}, "notes": ["Our DFT code projects the states on free atoms' orbitals, made orthogonal by Löwdin's method, and our own script averages over energy, so counts and shares are approximate.", "A shell's centre is the mean energy of the middle 80% of its filled states, over all its element's atoms, and its marks are the means around their 10% and 90% points. Its count includes its share of the bonds, so a formally empty shell has one too.", "Energies are from the Fermi level, and states are counted down to −12 eV, or −17 for Y 4d and Al 3p. A shell may have gaps between its marks, so its centre is a mean and needn't be a level. Weight in a distant band can pull a mark far out, and the centre too.", "Densities of states are of both spins, and are converged to about 5%, except beside narrow peaks and in dips. Those at the Fermi level are averaged over about 0.1 eV, so beside a steep edge they take in its tail.", "The rest of the states lies in shells that aren't named, such as most elements' outer s, or in no orbital, as between the atoms. Most metals' empty p shells aren't projected on, so their neighbours' counts and shares take in part of that weight.", "The d shell of Y is wide enough to take in part of the neighbours' states, so its weight in the filled states and at the Fermi level can be too high."], "values": {"filled_shells": {"Y 4d": {"electrons_per_atom": 2.2, "centre_eV": -1.85, "lower_mark_eV": -5.8, "upper_mark_eV": -0.2}, "Ag 4d": {"electrons_per_atom": 9.7, "centre_eV": -5.73, "lower_mark_eV": -6.5, "upper_mark_eV": -4.6}, "Al 3p": {"electrons_per_atom": 2.4, "centre_eV": -3.1, "lower_mark_eV": -7.0, "upper_mark_eV": -0.7}}, "states_at_the_fermi_level_per_eV_per_atom": 0.51, "mean_states_per_eV_per_atom_in_ranges_from_the_fermi_level": {"−1.5 to 0 eV": 0.49, "−0.3 to 0 eV": 0.57, "0 to 0.3 eV": 0.47, "0 to 1.5 eV": 0.33}, "shares_at_the_fermi_level_percent": {"Y 4d": 54, "Al 3p": 29, "Ag 4d": 4, "the rest": 13}, "states_at_the_fermi_level_per_eV_per_atom_of_its_element": {"Y 4d": 1.11, "Ag 4d": 0.073, "Al 3p": 0.3}}, "structure": {"cell": {"a": 5.554, "c": 26.268}, "sites": [["Y", "3a", 0, 0, 0], ["Y", "6c", 0, 0, 0.1416], ["Ag", "3b", 0, 0, 0.5], ["Ag", "6c", 0, 0, 0.3352], ["Al", "18h", 0.1635, 0.8365, 0.2497]], "relaxed_in": "r²SCAN", "starting_structure": "a calculated one, made by putting other elements into a structure from the Materials Project or the Crystallography Open Database and relaxing it with the learned potential PET-OMat"}, "ground_state": {"method": "r²SCAN", "program": "our DFT code", "energy_above_hull_meV_per_atom": 18, "magnetic_order": "none"}, "notes_on_the_results": {"notes": ["Within 1.5 eV of the Fermi level the density of states, per eV and atom and averaged over about 0.1 eV, is highest (0.58) at −0.20 eV. It stays above half of that from −2.48 to +0.47 eV, which reaches beyond those 1.5 eV. Within 1.5 eV of the Fermi level it is lowest (0.14) at +1.05 eV."]}, "run_times": {"this_property": ["Our DFT code, r²SCAN single point with density of states (12 atoms, 8×8×8 k-mesh, 14×14×14 k-mesh for the density of states, spin-polarised): 74 s on 16 vCPUs (AMD EPYC)."]}}